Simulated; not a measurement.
{"formula": "CaH2", "space_group": "Pnma", "property": "relaxed structure and ground state", "method": {"name": "PBEsol", "program": "VASP 6.6.1", "in_general": "The crystal is relaxed with density functional theory in VASP, a plane-wave PAW code, using PBEsol, a GGA functional, with spin. DFT starts from a learned potential's guess (PET-MAD or PET-OMat) where that lies near the starting structure, and from the starting structure too where the guess goes far. A few collinear magnetic orders are tried wherever a moment survives, and the relaxation keeps the starting symmetry unless such an order lowers it. All this is at 0 K, for perfectly ordered crystals, without zero-point energy, spin–orbit coupling, a Hubbard U or long-range dispersion forces. VASP gives the energies, forces and stresses, and our own optimiser moves the atoms and the cell, with the stress corrected for the finite cutoff."}, "structure": {"cell": {"a": 5.799, "b": 3.525, "c": 6.673}, "sites": [["Ca", "4c", 0.2391, 0.25, 0.1106], ["H", "4c", 0.3544, 0.25, 0.428], ["H", "4c", 0.4741, 0.25, 0.8194]], "relaxed_in": "PBEsol", "starting_structure": "a measured one from the Crystallography Open Database", "before_relaxation": {"space_group": "Pnma", "cell": {"a": 5.97, "b": 3.602, "c": 6.834}, "sites": [["Ca", "4c", 0.2396, 0.25, 0.1099], ["H", "4c", 0.362, 0.25, 0.428], ["H", "4c", 0.471, 0.25, 0.828]]}}, "values": {"volume_Å3_per_atom": 11.37, "density_g_per_cm3": 2.05, "formation_energy_eV_per_atom": -0.631, "band_gap_eV": 2.81, "least_direct_gap_eV": 3.55, "magnetic_order": "none"}, "measured": ["Measured at 150 K: a = 5.970 Å, b = 3.602 Å and c = 6.834 Å (Lang et al., Journal of the American Chemical Society, 2010; COD 4103660). The relaxed volume is 7.2% smaller. In the measured cell, the relaxed fractional coordinates put every atom within 0.07 Å of its measured place."], "notes_on_the_results": {"notes": ["Relaxed CaH₂: space group Pnma, 12 atoms in the primitive cell, 11.37 Å³ per atom, 2.05 g/cm³", "Neighbours: Ca has 9 H at 2.21 to 2.56 Å. H1 has 4 Ca (2 at 2.21, 1 at 2.22 and 1 at 2.25 Å). H2 has 5 Ca (1 at 2.37, 2 at 2.47 and 2 at 2.56 Å). The shortest Ca–Ca distance is 3.44 Å.", "Formation energy: −0.631 eV per atom, from fcc Ca (space group Fm-3m) and H₂ molecules.", "Magnetism: no moments survive from a start with parallel spins.", "Band gap (PBEsol): 2.81 eV, indirect, from a point near k = (0.33, 0, 0) to a point near k = (0.43, 0.38, 0). The least direct gap is 3.55 eV, at a point near k = (0.17, 0, 0.31). Here k is in the reciprocal axes of the conventional cell."]}, "run_times": {"this_calculation": ["VASP, PBEsol single point, 2 runs (12 atoms): 22 s (144 k-points) and 29 s (45 k-points, spin-polarised, light settings) on 16 vCPUs (AMD EPYC).", "The learned potential PET-OMat, finite-difference Hessian to precondition DFT's relaxation (12 atoms): 12 s on 4 vCPUs (AMD EPYC).", "VASP, PBEsol relaxation (12 atoms, 45 k-points, 3 steps): 35 s on 16 vCPUs (AMD EPYC).", "VASP, PBEsol single point with band energies (12 atoms, 72 k-points, bands at 140 k-points): 54 s on 16 vCPUs (AMD EPYC).", "Together these used 38 vCPU-minutes."]}}